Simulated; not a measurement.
{"formula": "BaSrCa2Se4", "space_group": "P2/m", "property": "electric field gradients and quadrupole couplings", "method": {"name": "r²SCAN+rVV10", "program": "dft", "known_error": "In our tests on 74 crystals, 83 quadrupole couplings of various elements lay typically 10% from the measured ones, and within 25% four times in five, though small ones can be far off."}, "notes": ["The gradients are for atoms at rest. Vzz is the tensor's principal value of largest size. A coupling is the size of eQVzz/h, for the isotope's tabulated quadrupole moment Q (Stone, IAEA, INDC(NDS)-0833, 2021). A site's number counts its element's sites in the structure's order.", "The remaining notes are on the crystal's structure and ground state.", "The gap in r²SCAN+rVV10 is typically 20 to 30% too narrow, by our tests."], "values": {"sites": {"Ba": {"Vzz_1e21_V_per_m2": -2.6, "asymmetry": 0.6, "Vzz_axis": "at 49° to its shortest bond (to Se)", "isotope": "137Ba", "quadrupole_coupling_size_MHz": 14.8, "highest_NQR_line_MHz": 7.84}, "Sr": {"Vzz_1e21_V_per_m2": -1.33, "asymmetry": 0.41, "isotope": "87Sr", "quadrupole_coupling_size_MHz": 9.79, "highest_NQR_line_MHz": 1.61}, "Ca1": {"Vzz_1e21_V_per_m2": 0.44, "asymmetry": 0.55, "isotope": "43Ca", "quadrupole_coupling_size_MHz": 0.432, "highest_NQR_line_MHz": 0.09}, "Ca2": {"Vzz_1e21_V_per_m2": 0.4, "asymmetry": 0.64, "isotope": "43Ca", "quadrupole_coupling_size_MHz": 0.399, "highest_NQR_line_MHz": 0.082}, "Se1": {"Vzz_1e21_V_per_m2": -3.18, "asymmetry": 0.02}, "Se2": {"Vzz_1e21_V_per_m2": 3.2, "asymmetry": 0.24}}}, "structure": {"cell": {"a": 7.554, "b": 4.358, "c": 7.575, "beta": 109.39}, "sites": [["Ba", "1a", 0, 0, 0], ["Sr", "1e", 0.5, 0.5, 0], ["Ca", "1f", 0, 0.5, 0.5], ["Ca", "1g", 0.5, 0, 0.5], ["Se", "2m", 0.2505, 0, 0.7324], ["Se", "2n", 0.264, 0.5, 0.2727]], "relaxed_in": "r²SCAN+rVV10", "starting_structure": "a calculated one from the Alexandria database"}, "ground_state": {"method": "r²SCAN+rVV10", "program": "dft", "energy_above_hull_meV_per_atom": 34, "magnetic_order": "none"}, "run_times": {"this_property": ["r²SCAN+rVV10 single point with electric field gradients (8 atoms, 168 k-points): 16 s on 4 vCPUs (AMD EPYC)."]}}